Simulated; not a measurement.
{"title": "On AgCl(100), one Ag atom takes 1 THF", "sort": "ligand addition", "process": "A model of a step in thermal atomic layer etching. Materials and reagents are varied systematically, so this pair needn't be a known or workable etch.", "surface": "AgCl(100). The reacting atom is one of the top Ag atoms, chosen for its low coordination. It starts with 4 Cl as neighbours, of which no Cl is terminal.", "notation": "Each energy is that of its equation's right side less the left, so it's negative where energy is released. What isn't in square brackets is a gas. THF is tetrahydrofuran.", "series": [{"series": "On chlorides, heavier halides and chlorinated surfaces, a metal atom takes 1 THF", "what_changes": "the surface", "here": "AgCl(100)"}, {"series": "On AgCl(100), one Ag atom takes 1 of a neutral base", "what_changes": "the ligand", "here": "THF"}, {"series": "On AgCl(100), one Ag atom takes one THF after another", "what_changes": "their number", "here": 1}], "method": {"slab": "The slab was cut from the crystal, at r²SCAN+rVV10's lattice, as a stoichiometric and nonpolar one whose ending the learned potential PET-MAD chose. Both its sides were relaxed in r²SCAN+rVV10 before its lowest atoms were held. As it relaxed, its top layer sheared, which made the Ag–Cl bonds there very uneven. For this record DFT relaxed all but the 24 held atoms of the slab's 96 (Ag₄₈Cl₄₈), in a periodic cell of 14.02 by 14.02 Å at 67° (1.81 nm²) that is 27.5 Å high.", "dft": "Plane-wave PAW DFT in our DFT code, with a cutoff of 570 eV (around which the plane waves fade out), the Γ point alone, Gaussian smearing of 0.02 eV and a dipole correction. Each gas is one molecule in a box, at the same cutoff. Structures were converged on r²SCAN+rVV10's own forces, to 0.03 eV/Å unless a doubt says otherwise, by our optimiser, in which a learned potential only chooses the next point. Each energy is then a single point with a search for lower electronic states, magnetic ones included. The values in HSE06-D3(BJ), rev-vdW-DF2, RPBE and ωB97M-V are such single points on r²SCAN+rVV10's structures, and not those methods' own minima or saddles. RPBE has no dispersion term, so can put a state that dispersion binds, as it does a large adsorbed molecule, far too high.", "search": "Each changed surface was searched with the potential PET-MAD-S 1.6, learned from r²SCAN without spin, with D3(BJ) added, in 144 to 528 relaxations from random starts, short hot dynamics, ligands placed anew and hops of anions. Only forms in which every ligand is whole and bonded to the reacting atom, and no other metal atom has moved by over 1.6 Å, were counted. Those counts include a deeper search, from new starts and with more moves of anions, for the surface without its Ag atom and 1 Cl. The vacancy was also searched without the limit on moves, which gained 0.1 eV at most. Molecules' shapes and spins were searched with the learned potential OrbMol-v2. DFT relaxed the lowest one or few of each, and its own lowest is given. A lower form may exist.", "crystal": "The bulk crystal is AgCl in the space group Fm-3m, relaxed in r²SCAN+rVV10, with a 7×7×7 mesh of k-points."}, "known_errors": ["This sort of step hasn't been checked against measurements on surfaces.", "A search with twice the effort and another seed led DFT to a form of one of the changed surfaces over 0.1 eV lower in 11 of 46 repeated cases (by up to 1.33 eV). Those repeats were made without any deeper search. On halides, slabs with 1.5 to 2.1 times the atoms changed 12 cases' energies by 0.076 eV on average (2.1% of their mean size), and by at most 0.22. VASP, on the same structures and where it found the same total moments, changed 26 cases' energies by 0.035 eV on average (1.3% of their mean size), and by at most 0.18. A finer k-mesh changed 24 cases' energies by 0.007 eV on average (0.2% of their mean size), and by at most 0.08.", "With two or more ligands on the atom, one search alone can miss a far lower form. ", "Molecules and crystals passed our check of the changes between like cases, against measured or tabulated enthalpies, which include the vibrations that these energies lack. r²SCAN+rVV10's mean errors, with their shares of the enthalpies' mean size, were 0.17 eV (5%) for 19 sublimations of halides, 0.10 eV (9%) for 13 gaseous dimers and adducts, 0.31 eV (33%) for 9 gas reactions that each exchange two to four F for Cl (half of it from InF₃ alone) and 0.33 eV (35%) for 4 reactions that form gaseous acetylacetonates. In the first two groups its values mostly lie above the enthalpies. On r²SCAN+rVV10's structures the four shares were 4, 8, 50 and 52% in HSE06-D3(BJ); 11, 10, 39 and 46% in rev-vdW-DF2; 43, 42, 41 and 53% in RPBE; 4, 5, 35 and 24% in ωB97M-V.", "Energies are electronic ones, extrapolated to no smearing, with no zero-point, thermal or entropy terms and no spin–orbit coupling. They hold for this slab and coverage, and the slab's size wasn't varied for this case.", "These are differences between minima. No barrier was calculated, nor any decomposition of the ligands, and each gas is the one written molecule, though some would condense or form larger ones."], "doubts": ["Some of these results are doubtful; see the notes after them."], "values": [{"quantity": "energy to take up the last ligand", "definition": "[the starting surface] + THF → [the surface with 1 THF on its Ag atom]", "eV": {"r²SCAN+rVV10": -0.71, "HSE06-D3(BJ)": -0.62, "rev-vdW-DF2": -0.55, "RPBE": 0.29, "ωB97M-V": -0.72}, "agreement": "The 4 methods with dispersion agree on the sign, and span 0.17 eV, or 24% of r²SCAN+rVV10's value. RPBE, without dispersion, has the opposite sign to r²SCAN+rVV10."}, {"quantity": "energy for the atom to leave with its ligands", "definition": "[the surface with 1 THF on its Ag atom] → [the surface without its Ag atom and 1 Cl] + AgCl(THF)", "eV": {"r²SCAN+rVV10": 2.66, "HSE06-D3(BJ)": 2.58, "rev-vdW-DF2": 1.94, "RPBE": 0.01, "ωB97M-V": 2.91}, "agreement": "The 4 methods with dispersion agree on the sign, and span 0.97 eV, or 36% of r²SCAN+rVV10's value."}, {"quantity": "energy for the atom to leave as its plain halide", "definition": "[the starting surface] → [the surface without its Ag atom and 1 Cl] + AgCl", "eV": {"r²SCAN+rVV10": 3.09, "HSE06-D3(BJ)": 2.92, "rev-vdW-DF2": 2.4, "RPBE": 0.99, "ωB97M-V": 3.15}, "agreement": "The 4 methods with dispersion agree on the sign, and span 0.75 eV, or 24% of r²SCAN+rVV10's value. RPBE, without dispersion, has the same sign as r²SCAN+rVV10."}, {"quantity": "energy of the whole removal from this site", "definition": "[the starting surface] + THF → [the surface without its Ag atom and 1 Cl] + AgCl(THF)", "eV": {"r²SCAN+rVV10": 1.96, "HSE06-D3(BJ)": 1.96, "rev-vdW-DF2": 1.39, "RPBE": 0.3, "ωB97M-V": 2.19}, "agreement": "The 4 methods with dispersion agree on the sign, and span 0.80 eV, or 41% of r²SCAN+rVV10's value. RPBE, without dispersion, has the same sign as r²SCAN+rVV10."}, {"quantity": "energy of the whole removal from the bulk crystal", "definition": "[one Ag atom's share of the bulk crystal] + THF → AgCl(THF)", "eV": {"r²SCAN+rVV10": 1.4, "HSE06-D3(BJ)": 1.48, "rev-vdW-DF2": 1.06, "RPBE": 0.37, "ωB97M-V": 1.41}, "agreement": "The 4 methods with dispersion agree on the sign, and span 0.42 eV, or 30% of r²SCAN+rVV10's value. RPBE, without dispersion, has the same sign as r²SCAN+rVV10."}], "states": {"about": "All of these are r²SCAN+rVV10's, unless a key names another method. An atom's number is its place in the cell, and a bonded neighbour is any atom within about 1.3 times the sum of the covalent radii. A slab's gap and edges are those of the whole thin slab at its k-points, surface states and underside included, so they aren't the material's own. Where a molecule has no bound empty level, its LUMO is a state of its box. The dipole is the whole cell's, and is positive where its positive end is on top. Numbers differ from state to state. Positions are those of the reacting atom, its ligands and their bonded neighbours, or of the atoms around a vacancy, with the vacuum along +z.", "each": [{"state": "the starting surface", "formula": "Ag₄₈Cl₄₈", "bonded_neighbours_Å": {"Ag46": "Cl79 2.55, Cl84 2.58, Cl71 2.71, Cl83 2.85"}, "bonds_that_tie_it_to_the_surface_Å": {"Ag46": [2.55, 2.58, 2.71, 2.85]}, "bader_charges_e": {"Ag46": 0.59}, "gap_eV": {"r²SCAN+rVV10": 1.77, "HSE06-D3(BJ)": 2.72}, "band_edges_from_the_vacuum_eV": {"r²SCAN+rVV10": {"highest_filled": -6.19, "lowest_empty": -4.42}, "HSE06-D3(BJ)": {"highest_filled": -6.84, "lowest_empty": -4.13}}, "dipole_e_Å": -0.01, "positions_Å": "Ag46 6.80 3.59 14.07; Cl71 6.50 4.35 11.48; Cl79 9.25 3.05 14.49; Cl83 6.01 0.88 14.49; Cl84 4.42 4.50 14.48"}, {"state": "the surface with 1 THF on its Ag atom", "formula": "Ag₄₈C₄H₈OCl₄₈", "other_starts_relaxed_by_dft_lie_higher_by_eV": [0.0, 0.0, 0.01], "bonded_neighbours_Å": {"Ag46": "O97 2.39, Cl71 2.64, Cl79 2.75, Cl84 2.78, Cl83 2.85"}, "bonds_that_tie_it_to_the_surface_Å": {"Ag46": [2.64, 2.75, 2.78, 2.85]}, "ligands'_bonds_to_metal_atoms_Å": ["THF: O97–Ag46 2.39"], "rise_from_its_starting_place_Å": 0.09, "bader_charges_e": {"Ag46": 0.63, "O97": -1.08, "sum over the ligands": 0.03}, "gap_eV": {"r²SCAN+rVV10": 1.77, "HSE06-D3(BJ)": 2.72}, "band_edges_from_the_vacuum_eV": {"r²SCAN+rVV10": {"highest_filled": -5.74, "lowest_empty": -3.97}, "HSE06-D3(BJ)": {"highest_filled": -6.4, "lowest_empty": -3.68}}, "dipole_e_Å": 0.44, "positions_Å": "Ag46 6.77 3.55 14.16; Cl71 6.53 4.32 11.64; Cl79 9.45 3.00 14.39; Cl83 5.99 0.82 14.45; Cl84 4.19 4.57 14.47; O97 6.68 3.41 16.55; C98 7.52 2.48 17.25; C99 8.64 3.30 17.90; C100 8.21 4.76 17.67; C101 6.74 4.63 17.31; H102 7.86 1.74 16.53; H103 6.90 1.97 18.00; H104 8.73 3.07 18.96; H105 9.61 3.09 17.43; H106 8.75 5.19 16.82; H107 8.38 5.40 18.54; H108 6.12 4.52 18.21; H109 6.35 5.43 16.69"}, {"state": "THF", "formula": "C₄H₈O", "bader_charges_e": {"O1": -1.09}}, {"state": "the surface without its Ag atom and 1 Cl", "formula": "Ag₄₇Cl₄₇", "other_starts_relaxed_by_dft_lie_higher_by_eV": [0.01, 0.16], "bonded_neighbours_Å": {"Cl69": "Ag24 2.60, Ag30 2.71, Ag34 2.71, Ag33 2.76, Ag32 2.86", "Cl82": "Ag39 2.48, Ag46 2.49, Ag34 2.65", "Ag34": "Cl82 2.65, Cl69 2.71, Cl58 2.76, Cl66 2.82, Cl67 2.84, Cl52 2.86", "Cl81": "Ag45 2.51, Ag33 2.61, Ag38 2.66", "Ag24": "Cl69 2.60, Cl77 2.65, Cl54 2.75, Cl60 2.76, Cl58 2.77", "Ag41": "Cl79 2.47, Cl74 2.50, Cl54 2.70", "Ag33": "Cl81 2.61, Cl68 2.69, Cl69 2.76, Cl66 2.79, Cl62 2.82", "Ag46": "Cl82 2.49, Cl72 2.54, Cl66 2.76"}, "gap_eV": {"r²SCAN+rVV10": 1.71, "HSE06-D3(BJ)": 2.66}, "dipole_e_Å": -0.06, "positions_Å": "Ag24 9.19 3.85 11.72; Ag33 3.93 4.81 11.72; Ag34 5.93 1.69 11.89; Ag41 9.21 6.26 14.03; Ag46 3.26 1.93 14.31; Cl69 6.64 4.30 11.65; Cl81 3.79 4.83 14.33; Cl82 5.59 1.06 14.45"}, {"state": "AgCl(THF)", "formula": "AgC₄H₈OCl", "bonded_neighbours_Å": {"Ag1": "O3 2.16, Cl2 2.26"}, "bader_charges_e": {"Ag1": 0.5, "Cl2": -0.6, "O3": -1.08}, "homo_lumo_gap_eV": {"r²SCAN+rVV10": 4.33, "HSE06-D3(BJ)": 5.11}, "positions_Å": "Ag1 8.06 10.34 7.88; Cl2 6.58 12.00 7.47; O3 9.48 8.76 8.26; C4 9.43 7.56 7.46; C5 10.60 6.72 7.97; C6 11.58 7.75 8.57; C7 10.89 9.10 8.35; H8 8.45 7.12 7.62; H9 9.54 7.83 6.41; H10 10.27 6.02 8.73; H11 11.05 6.14 7.16; H12 12.56 7.73 8.09; H13 11.73 7.57 9.63; H14 11.20 9.57 7.41; H15 10.99 9.80 9.17"}, {"state": "AgCl", "formula": "AgCl", "bonded_neighbours_Å": {"Ag1": "Cl2 2.28"}, "bader_charges_e": {"Ag1": 0.55, "Cl2": -0.55}}]}, "notes_on_the_results": {"doubts": ["As it relaxed in r²SCAN+rVV10, the slab sheared. Every Ag now has another at about 3.1 Å, against 3.9 in the crystal, so this may not be the real face."]}, "run_times": ["r²SCAN+rVV10 relaxation in our DFT code, with the learned potential PET-MAD choosing the steps, 11 runs (94 to 109 atoms): 35 to 181 s each on 16 vCPUs (AMD EPYC, Intel Xeon).", "r²SCAN+rVV10 single point in our DFT code, with a search for lower electronic states, 11 runs (94 to 109 atoms): 94 to 560 s each on 16 vCPUs (AMD EPYC, Intel Xeon, Intel Xeon 6975P-C).", "search for low forms with the learned potential PET-MAD and D3(BJ), 5 runs (94 to 109 atoms): 1,039 to 2,705 s each on 16 vCPUs (AMD EPYC, Intel Xeon).", "search for low forms with the learned potential PET-MAD and D3(BJ) (96 atoms): 1,474 s on 32 vCPUs (AMD EPYC).", "rev-vdW-DF2 single point in our DFT code, with a search for lower electronic states, 4 runs (94 to 109 atoms): 47 to 122 s each on 16 vCPUs (AMD EPYC, Intel Xeon).", "RPBE single point in our DFT code, with a search for lower electronic states, 4 runs (94 to 109 atoms): 36 to 98 s each on 16 vCPUs (AMD EPYC, Intel Xeon).", "HSE06-D3(BJ) single point in our DFT code, with a search for lower electronic states, 3 runs (94 to 96 atoms): 20 to 24 s each on one H200.", "ωB97M-V single point in our DFT code, with a search for lower electronic states, 3 runs (94 to 96 atoms): 50 to 63 s each on one H200.", "HSE06-D3(BJ) single point in our DFT code, with a search for lower electronic states (109 atoms): 28 s on one H100.", "ωB97M-V single point in our DFT code, with a search for lower electronic states (109 atoms): 63 s on one H100.", "search for a molecule's low forms with the learned potential OrbMol-v2, 3 runs (2 to 15 atoms): 11 to 74 s each on 8 vCPUs (AMD EPYC).", "r²SCAN+rVV10 relaxation of a molecule in our DFT code, with the learned potential OrbMol-v2 choosing the steps, 3 runs (2 to 15 atoms): 13 to 37 s each on 16 vCPUs (AMD EPYC).", "r²SCAN+rVV10 single point of a molecule in our DFT code, with a search for lower electronic states, 3 runs (2 to 15 atoms): 40 to 105 s each on 8 vCPUs (AMD EPYC).", "rev-vdW-DF2 single point of a molecule in our DFT code, with a search for lower electronic states, 3 runs (2 to 15 atoms): 26 to 112 s each on 8 vCPUs (AMD EPYC, Intel Xeon).", "RPBE single point of a molecule in our DFT code, with a search for lower electronic states, 3 runs (2 to 15 atoms): 12 to 60 s each on 8 vCPUs (AMD EPYC, Intel Xeon).", "HSE06-D3(BJ) single point of a molecule in our DFT code, with a search for lower electronic states, 2 runs (2 to 13 atoms): 25 to 38 s each on 8 vCPUs (AMD EPYC).", "a run of our DFT code that needed more memory (13 atoms): 41 s on 8 vCPUs (AMD EPYC).", "ωB97M-V single point of a molecule in our DFT code, with a search for lower electronic states (13 atoms): 18 s on one H200.", "HSE06-D3(BJ) single point of a molecule in our DFT code, with a search for lower electronic states (15 atoms): 13 s on one H100.", "ωB97M-V single point of a molecule in our DFT code, with a search for lower electronic states (15 atoms): 18 s on one H100.", "ωB97M-V single point of a molecule in our DFT code, with a search for lower electronic states (2 atoms): 62 s on 8 vCPUs (AMD EPYC).", "r²SCAN+rVV10 single point of the bulk crystal in our DFT code, with a search for lower electronic states (2 atoms): 4 s on 16 vCPUs (AMD EPYC).", "rev-vdW-DF2 single point of the bulk crystal in our DFT code, with a search for lower electronic states (2 atoms): 7 s on 16 vCPUs (AMD EPYC).", "RPBE single point of the bulk crystal in our DFT code, with a search for lower electronic states (2 atoms): 3 s on 16 vCPUs (AMD EPYC).", "HSE06-D3(BJ) single point of the bulk crystal in our DFT code, with a search for lower electronic states (2 atoms): 17 s on one H200.", "ωB97M-V single point of the bulk crystal in our DFT code, with a search for lower electronic states (2 atoms): 15 s on one H200."]}